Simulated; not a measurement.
{"material": "amorphous La₀.₈Al₀.₂O₁.₅ on 4H-SiC", "family": "amorphous insulators on GaN and silicon carbide", "design": {"channel": "4H-SiC", "host": "La", "guest": "Al", "share": 0.2, "nitrogen": 0}, "what": "one cell of amorphous La₀.₈Al₀.₂O₁.₅", "formula": "Al8La32O60", "method": "Quenched from the melt with the learned potential PET-MAD, which also gave the vibrations, and relaxed with its cell in r²SCAN (our DFT code). The gap with vibrations is from one snapshot, so its difference from the gap at rest is noisy. A gap is at Γ. It passes over one filled level for every 20 anions, and up to as many empty ones that are spread over fewer than ten atoms. The optical permittivity is from r²SCAN in VASP.", "check_against_measurements": {"summary": "Barriers for holes were compared with 18 photoemission values from three groups, mostly of simple oxides on GaN. A change of insulator within one group's values was 0.63 eV off, against 1.03 eV for predicting no change, but among the metal oxides alone it was hardly better than predicting no change. Barriers for electrons failed the same check (1.6 eV off, no better than no change), and oxynitrides, the interface's own dipole and the other properties are unchecked.", "properties": {"barrier for holes": {"bar": "missed, with an error in a change of 0.63 eV, where 0.5 was allowed and predicting no change gives 1.03", "least_change_taken_as_resolved": "0.65 eV"}}, "failed": {"barrier for electrons": "an error in a change of 1.63 eV, against a bar of 0.50 and 1.60 for predicting no change"}}, "known_limit": "Against 12 measured cases on GaN and SiC, ten of this method's conduction edges were within about 0.8 eV, as often high as low. MgO's was about 3 eV too low, and that of an oxide of Al and Ti 1.5 eV too high. So a change in the barrier for electrons between insulators was no better than predicting none.", "caveats": ["By our own rule, a cell is partly crystallised if its cations' strongest Bragg peak is over half a perfect crystal's. Glassy ones have 0.15 to 0.4 of it, and some lie between.", "The hybrid's gaps of these glasses can miss those of real films by about 2 eV either way. Silica's is 9.9 eV against a measured 8.9 (Afanas'ev and Stesmans, 2000), and MgO's barriers on GaN are 2.3 eV for holes and 0.1 for electrons, against a measured 1.2 and 2.8 (Supardan and colleagues, 2019)."], "quench_ps": 13.8, "partly_crystallised": false, "density_g_cm3": 5.671, "optical_permittivity_zz": 3.941, "gap_ev": {"r2scan": 3.878, "hse06": 4.892, "dielectric_dependent_pbe0": 5.67, "dielectric_dependent_pbe0_with_vibrations": 5.497}, "cations": {"Al": {"anions_around": 4.125, "median_bond_angstrom": 1.776}, "La": {"anions_around": 6.656, "median_bond_angstrom": 2.478}}, "largest_force_left_ev_angstrom": 0.046, "structure_from_learned_potential": {"lattice_angstrom": [[11.83, 0.0, 0.0], [0.0, 11.83, 0.0], [0.0, 0.0, 11.83]], "sites_fractional": [["Al", 0.9098, 0.1871, 0.4301], ["La", 0.447, 0.9343, 0.3417], ["Al", 0.122, 0.6441, 0.8589], ["La", 0.9571, 0.275, 0.1428], ["La", 0.24, 0.459, 0.104], ["O", 0.5628, 0.0856, 0.8082], ["O", 0.0097, 0.7923, 0.1068], ["La", 0.948, 0.1874, 0.6962], ["O", 0.6381, 0.5954, 0.9094], ["O", 0.9645, 0.2836, 0.3379], ["O", 0.5691, 0.3722, 0.2655], ["O", 0.2321, 0.7349, 0.7814], ["O", 0.3904, 0.7987, 0.2143], ["La", 0.6456, 0.1468, 0.4911], ["O", 0.468, 0.8034, 0.7094], ["O", 0.807, 0.3064, 0.7708], ["O", 0.0111, 0.7326, 0.7945], ["O", 0.9514, 0.0445, 0.1262], ["La", 0.0899, 0.9059, 0.7701], ["O", 0.7198, 0.1884, 0.1347], ["La", 0.735, 0.2204, 0.9369], ["O", 0.4475, 0.7666, 0.4601], ["Al", 0.0097, 0.9192, 0.186], ["O", 0.1139, 0.5216, 0.7711], ["La", 0.5588, 0.7892, 0.1112], ["O", 0.5459, 0.991, 0.1597], ["La", 0.7897, 0.4342, 0.5783], ["La", 0.4028, 0.6355, 0.8561], ["O", 0.6793, 0.9769, 0.58], ["O", 0.1972, 0.6568, 0.2155], ["O", 0.8047, 0.6024, 0.1366], ["O", 0.8329, 0.3784, 0.0226], ["O", 0.5006, 0.1438, 0.3548], ["La", 0.9515, 0.4306, 0.8682], ["O", 0.9974, 0.5948, 0.957], ["La", 0.6619, 0.49, 0.0731], ["La", 0.1913, 0.1833, 0.9279], ["La", 0.7485, 0.998, 0.2053], ["O", 0.2674, 0.9732, 0.6898], ["O", 0.4913, 0.5084, 0.4479], ["La", 0.5031, 0.2552, 0.7337], ["O", 0.2163, 0.6396, 0.4744], ["O", 0.1424, 0.2132, 0.7306], ["O", 0.0117, 0.1116, 0.5106], ["O", 0.8198, 0.2432, 0.5375], ["La", 0.7862, 0.7051, 0.316], ["La", 0.528, 0.1959, 0.1626], ["La", 0.2243, 0.1016, 0.5491], ["O", 0.5605, 0.3058, 0.9603], ["O", 0.1528, 0.9217, 0.2212], ["La", 0.978, 0.6521, 0.6165], ["O", 0.2344, 0.9833, 0.9333], ["O", 0.3475, 0.2696, 0.0706], ["La", 0.3631, 0.6303, 0.3297], ["O", 0.0684, 0.4244, 0.2034], ["O", 0.8334, 0.5549, 0.7463], ["O", 0.7248, 0.5286, 0.4076], ["O", 0.9831, 0.6317, 0.359], ["O", 0.0594, 0.8334, 0.5671], ["La", 0.8695, 0.7545, 0.9582], ["La", 0.6157, 0.7786, 0.5583], ["La", 0.7175, 0.9597, 0.7773], ["O", 0.4101, 0.1877, 0.5847], ["O", 0.1041, 0.3411, 0.9979], ["O", 0.729, 0.7691, 0.7803], ["O", 0.7767, 0.0279, 0.9556], ["Al", 0.7033, 0.6218, 0.778], ["La", 0.8847, 0.9343, 0.5073], ["La", 0.0965, 0.4439, 0.3985], ["La", 0.2371, 0.8113, 0.0781], ["O", 0.297, 0.4377, 0.2978], ["O", 0.2232, 0.6283, 0.973], ["O", 0.9751, 0.916, 0.9226], ["O", 0.5931, 0.352, 0.5788], ["O", 0.4251, 0.7971, 0.9646], ["O", 0.3433, 0.3013, 0.8419], ["O", 0.9902, 0.45, 0.5705], ["O", 0.9684, 0.1664, 0.919], ["O", 0.93, 0.8833, 0.3103], ["La", 0.4024, 0.3207, 0.413], ["Al", 0.9233, 0.0384, 0.978], ["Al", 0.5256, 0.4888, 0.5929], ["La", 0.0013, 0.6005, 0.1566], ["O", 0.8987, 0.0017, 0.7027], ["O", 0.7478, 0.8282, 0.1101], ["O", 0.4184, 0.4893, 0.9965], ["O", 0.2772, 0.9392, 0.4499], ["O", 0.2238, 0.316, 0.499], ["O", 0.65, 0.8579, 0.3492], ["La", 0.2242, 0.392, 0.683], ["Al", 0.5994, 0.4986, 0.3376], ["O", 0.6228, 0.5835, 0.6538], ["Al", 0.4188, 0.3457, 0.9646], ["La", 0.4025, 0.9479, 0.8314], ["La", 0.1172, 0.7865, 0.3701], ["La", 0.299, 0.7904, 0.5934], ["O", 0.5741, 0.6077, 0.2351], ["O", 0.8043, 0.0895, 0.3828], ["O", 0.4105, 0.4726, 0.6825], ["O", 0.8174, 0.7474, 0.5245]]}, "structure_after_r2scan": {"lattice_angstrom": [[11.56, -0.285, -0.158], [-0.285, 12.018, 0.144], [-0.158, 0.144, 11.857]], "sites_fractional": [["Al", 0.8933, 0.1934, 0.4288], ["La", 0.4775, 0.9284, 0.344], ["Al", 0.1293, 0.6523, 0.8668], ["La", 0.9219, 0.284, 0.1458], ["La", 0.2074, 0.4641, 0.0869], ["O", 0.565, 0.1009, 0.7815], ["O", 0.0399, 0.8201, 0.0635], ["La", 0.9734, 0.1809, 0.6989], ["O", 0.6205, 0.5905, 0.9157], ["O", 0.9409, 0.3015, 0.3404], ["O", 0.5813, 0.3662, 0.272], ["O", 0.2379, 0.7492, 0.794], ["O", 0.4123, 0.7896, 0.2206], ["La", 0.6065, 0.1481, 0.5436], ["O", 0.4663, 0.7944, 0.7168], ["O", 0.8519, 0.3122, 0.7694], ["O", 0.014, 0.7295, 0.7955], ["O", 0.9687, 0.0525, 0.0871], ["La", 0.0979, 0.9116, 0.7803], ["O", 0.747, 0.1735, 0.1076], ["La", 0.7005, 0.2443, 0.8963], ["O", 0.4511, 0.763, 0.4696], ["Al", 0.0364, 0.9357, 0.1512], ["O", 0.1356, 0.5238, 0.7931], ["La", 0.5838, 0.7799, 0.114], ["O", 0.5608, 0.9891, 0.1681], ["La", 0.7899, 0.4167, 0.6036], ["La", 0.4033, 0.6276, 0.8669], ["O", 0.6685, 0.9599, 0.5803], ["O", 0.1872, 0.6942, 0.2393], ["O", 0.785, 0.6471, 0.1333], ["O", 0.8076, 0.3927, 0.0125], ["O", 0.5159, 0.1259, 0.3687], ["La", 0.9606, 0.4376, 0.8806], ["O", 0.0146, 0.5984, 0.9721], ["La", 0.6484, 0.4881, 0.085], ["La", 0.1995, 0.1344, 0.0227], ["La", 0.7726, 0.9891, 0.1876], ["O", 0.2775, 0.986, 0.6872], ["O", 0.4805, 0.4676, 0.4629], ["La", 0.3968, 0.2379, 0.7358], ["O", 0.2173, 0.6254, 0.5029], ["O", 0.1835, 0.2408, 0.6826], ["O", 0.0066, 0.1207, 0.5007], ["O", 0.8072, 0.2314, 0.5433], ["La", 0.7752, 0.6818, 0.3416], ["La", 0.5675, 0.185, 0.1875], ["La", 0.2167, 0.1042, 0.5288], ["O", 0.5614, 0.3088, 0.0157], ["O", 0.1806, 0.9737, 0.1803], ["La", 0.9744, 0.6647, 0.6105], ["O", 0.2606, 0.9691, 0.9399], ["O", 0.3558, 0.2607, 0.1454], ["La", 0.363, 0.6315, 0.3407], ["O", 0.029, 0.4616, 0.1888], ["O", 0.8238, 0.5491, 0.7664], ["O", 0.7217, 0.5106, 0.4359], ["O", 0.9765, 0.6458, 0.3714], ["O", 0.0683, 0.8394, 0.5653], ["La", 0.8598, 0.7405, 0.939], ["La", 0.6128, 0.7631, 0.5849], ["La", 0.7331, 0.9564, 0.7837], ["O", 0.3986, 0.1929, 0.5483], ["O", 0.0813, 0.3075, 0.0238], ["O", 0.7223, 0.7545, 0.7729], ["O", 0.822, 0.1083, 0.8809], ["Al", 0.6896, 0.6078, 0.7851], ["La", 0.8686, 0.9461, 0.4975], ["La", 0.0743, 0.4569, 0.379], ["La", 0.2643, 0.8168, 0.0795], ["O", 0.2754, 0.4628, 0.2736], ["O", 0.2365, 0.6382, 0.9846], ["O", 0.9176, 0.9127, 0.8843], ["O", 0.5914, 0.3332, 0.6439], ["O", 0.4429, 0.7897, 0.9696], ["O", 0.339, 0.2397, 0.9197], ["O", 0.9926, 0.4641, 0.5749], ["O", 0.0619, 0.0953, 0.8701], ["O", 0.9571, 0.8901, 0.2721], ["La", 0.3684, 0.3104, 0.3561], ["Al", 0.9393, 0.0436, 0.9408], ["Al", 0.5134, 0.4551, 0.6134], ["La", 0.996, 0.6482, 0.1638], ["O", 0.9018, 0.9997, 0.6788], ["O", 0.73, 0.8737, 0.0215], ["O", 0.4, 0.4685, 0.0073], ["O", 0.2803, 0.9339, 0.4383], ["O", 0.2051, 0.3199, 0.4529], ["O", 0.6782, 0.845, 0.3135], ["La", 0.1954, 0.4351, 0.6319], ["Al", 0.594, 0.4801, 0.3602], ["O", 0.6015, 0.5683, 0.6665], ["Al", 0.4126, 0.324, 0.0188], ["La", 0.417, 0.9406, 0.8321], ["La", 0.1224, 0.8182, 0.3712], ["La", 0.2967, 0.7943, 0.5972], ["O", 0.5729, 0.5945, 0.2648], ["O", 0.807, 0.088, 0.3618], ["O", 0.3906, 0.4416, 0.6972], ["O", 0.8143, 0.7516, 0.5281]]}, "run_times": ["r²SCAN and HSE06 on the channel's crystal in our DFT code (8 atoms): 8 s on 16 vCPUs (Intel Xeon).", "melt, quench and vibrations of the glass with PET-MAD, 6 runs (100 atoms): 1,351 to 2,062 s each on 4 vCPUs (AMD EPYC).", "r²SCAN relaxation of the glass in our DFT code, 6 runs (100 atoms): 191 to 629 s each on 16 vCPUs (AMD EPYC, Intel Xeon).", "levels of the glass in our DFT code, once with HSE06 and twice with dielectric-dependent PBE0, 6 runs (100 atoms): 270 to 634 s each on 16 vCPUs (AMD EPYC, Intel Xeon).", "melt and quench of the insulator on the channel with PET-MAD, 10 runs (270 atoms): 834 to 1,866 s each on 16 vCPUs (AMD EPYC, Intel Xeon).", "r²SCAN relaxation of the stack in our DFT code, 10 runs (366 atoms): 255 to 472 s each on 16 vCPUs (AMD EPYC, Intel Xeon)."]}